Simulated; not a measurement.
{"material": "amorphous Y₀.₆La₀.₄O₁.₅ on 4H-SiC", "family": "amorphous insulators on GaN and silicon carbide", "design": {"channel": "4H-SiC", "host": "Y", "guest": "La", "share": 0.4, "nitrogen": 0}, "what": "one cell of amorphous Y₀.₆La₀.₄O₁.₅", "formula": "La15Y23O57", "method": "Quenched from the melt with the learned potential PET-MAD, which also gave the vibrations, and relaxed with its cell in r²SCAN (our DFT code). The gap with vibrations is from one snapshot, so its difference from the gap at rest is noisy. A gap is at Γ. It passes over one filled level for every 20 anions, and up to as many empty ones that are spread over fewer than ten atoms. The optical permittivity is from r²SCAN in VASP.", "check_against_measurements": {"summary": "Barriers for holes were compared with 18 photoemission values from three groups, mostly of simple oxides on GaN. A change of insulator within one group's values was 0.63 eV off, against 1.03 eV for predicting no change, but among the metal oxides alone it was hardly better than predicting no change. Barriers for electrons failed the same check (1.6 eV off, no better than no change), and oxynitrides, the interface's own dipole and the other properties are unchecked.", "properties": {"barrier for holes": {"bar": "missed, with an error in a change of 0.63 eV, where 0.5 was allowed and predicting no change gives 1.03", "least_change_taken_as_resolved": "0.65 eV"}}, "failed": {"barrier for electrons": "an error in a change of 1.63 eV, against a bar of 0.50 and 1.60 for predicting no change"}}, "known_limit": "Against 12 measured cases on GaN and SiC, ten of this method's conduction edges were within about 0.8 eV, as often high as low. MgO's was about 3 eV too low, and that of an oxide of Al and Ti 1.5 eV too high. So a change in the barrier for electrons between insulators was no better than predicting none.", "caveats": ["By our own rule, a cell is partly crystallised if its cations' strongest Bragg peak is over half a perfect crystal's. Glassy ones have 0.15 to 0.4 of it, and some lie between.", "The hybrid's gaps of these glasses can miss those of real films by about 2 eV either way. Silica's is 9.9 eV against a measured 8.9 (Afanas'ev and Stesmans, 2000), and MgO's barriers on GaN are 2.3 eV for holes and 0.1 for electrons, against a measured 1.2 and 2.8 (Supardan and colleagues, 2019)."], "quench_ps": 13.8, "partly_crystallised": false, "density_g_cm3": 5.15, "optical_permittivity_zz": 3.763, "gap_ev": {"r2scan": 3.64, "hse06": 4.638, "dielectric_dependent_pbe0": 5.507, "dielectric_dependent_pbe0_with_vibrations": 5.171}, "cations": {"La": {"anions_around": 6.067, "median_bond_angstrom": 2.446}, "Y": {"anions_around": 5.783, "median_bond_angstrom": 2.267}}, "largest_force_left_ev_angstrom": 0.06, "structure_from_learned_potential": {"lattice_angstrom": [[11.731, 0.0, 0.0], [0.0, 11.731, 0.0], [0.0, 0.0, 11.731]], "sites_fractional": [["O", 0.6097, 0.931, 0.5595], ["Y", 0.3088, 0.374, 0.9358], ["Y", 0.4314, 0.2667, 0.3862], ["O", 0.5657, 0.1418, 0.7302], ["Y", 0.3912, 0.7805, 0.4431], ["Y", 0.6463, 0.2077, 0.8969], ["O", 0.8124, 0.1344, 0.8251], ["O", 0.3735, 0.1508, 0.5358], ["O", 0.8395, 0.8226, 0.3875], ["O", 0.1089, 0.0998, 0.5333], ["La", 0.9528, 0.9957, 0.3908], ["O", 0.2255, 0.6338, 0.6587], ["Y", 0.2479, 0.7155, 0.9808], ["O", 0.3386, 0.7726, 0.8259], ["Y", 0.5107, 0.3179, 0.6765], ["La", 0.9679, 0.2725, 0.8909], ["La", 0.6328, 0.0344, 0.1994], ["O", 0.5795, 0.9185, 0.8016], ["Y", 0.1674, 0.2887, 0.2587], ["O", 0.8354, 0.0962, 0.5608], ["Y", 0.4517, 0.0135, 0.6368], ["La", 0.1812, 0.5082, 0.4811], ["O", 0.5273, 0.501, 0.631], ["O", 0.258, 0.3335, 0.4255], ["O", 0.1254, 0.4096, 0.9101], ["O", 0.4924, 0.9171, 0.3251], ["O", 0.8013, 0.3501, 0.2769], ["O", 0.0833, 0.8952, 0.8084], ["Y", 0.2461, 0.0421, 0.4235], ["O", 0.8155, 0.7606, 0.997], ["La", 0.7482, 0.5086, 0.7245], ["O", 0.9111, 0.6484, 0.7243], ["O", 0.0074, 0.6215, 0.4575], ["O", 0.7097, 0.6838, 0.5432], ["O", 0.2492, 0.8787, 0.3239], ["O", 0.778, 0.4486, 0.5005], ["O", 0.4267, 0.7574, 0.0798], ["O", 0.002, 0.8861, 0.2259], ["Y", 0.7205, 0.0281, 0.6969], ["Y", 0.5994, 0.5256, 0.4661], ["La", 0.9906, 0.0224, 0.6733], ["La", 0.894, 0.2007, 0.1796], ["O", 0.5339, 0.676, 0.3707], ["O", 0.4509, 0.7413, 0.619], ["O", 0.1984, 0.64, 0.1495], ["Y", 0.8981, 0.742, 0.5564], ["O", 0.9265, 0.6162, 0.2102], ["Y", 0.3911, 0.1878, 0.108], ["Y", 0.8569, 0.7854, 0.1798], ["O", 0.7242, 0.1917, 0.0712], ["O", 0.5776, 0.2949, 0.5028], ["O", 0.5055, 0.4345, 0.3209], ["O", 0.8293, 0.8717, 0.7099], ["O", 0.3439, 0.3608, 0.7474], ["O", 0.2871, 0.6429, 0.3751], ["Y", 0.9316, 0.7788, 0.8557], ["La", 0.2074, 0.2449, 0.6374], ["O", 0.302, 0.3764, 0.1453], ["O", 0.3368, 0.5576, 0.9213], ["O", 0.5007, 0.2922, 0.998], ["La", 0.7563, 0.2471, 0.4568], ["O", 0.6059, 0.6454, 0.8193], ["O", 0.4758, 0.0194, 0.0678], ["O", 0.3077, 0.1442, 0.275], ["Y", 0.6525, 0.8197, 0.3953], ["La", 0.6246, 0.3661, 0.1579], ["Y", 0.2205, 0.8228, 0.6845], ["O", 0.259, 0.9108, 0.0201], ["Y", 0.6205, 0.7754, 0.6829], ["O", 0.5383, 0.206, 0.2425], ["O", 0.2562, 0.1884, 0.9836], ["O", 0.6502, 0.3575, 0.7947], ["Y", 0.3665, 0.9039, 0.1809], ["O", 0.7873, 0.091, 0.3161], ["La", 0.3963, 0.5658, 0.2112], ["O", 0.0888, 0.1564, 0.7851], ["Y", 0.431, 0.915, 0.9071], ["O", 0.6819, 0.8376, 0.1973], ["O", 0.0689, 0.6623, 0.9312], ["O", 0.3247, 0.007, 0.7835], ["O", 0.0191, 0.3144, 0.0927], ["Y", 0.1879, 0.0398, 0.9032], ["La", 0.074, 0.5317, 0.7658], ["Y", 0.4038, 0.6017, 0.7457], ["La", 0.617, 0.7043, 0.0156], ["O", 0.0709, 0.4423, 0.3051], ["La", 0.0581, 0.5116, 0.0854], ["O", 0.0959, 0.398, 0.6208], ["O", 0.8979, 0.4288, 0.8221], ["O", 0.3101, 0.9175, 0.551], ["O", 0.581, 0.5502, 0.1131], ["La", 0.1116, 0.7365, 0.3041], ["O", 0.0429, 0.8648, 0.5523], ["Y", 0.9038, 0.4997, 0.3552], ["O", 0.0456, 0.1484, 0.2972]]}, "structure_after_r2scan": {"lattice_angstrom": [[11.787, -0.084, 0.049], [-0.084, 11.892, -0.236], [0.049, -0.236, 11.599]], "sites_fractional": [["O", 0.6078, 0.9248, 0.5629], ["Y", 0.3021, 0.37, 0.9416], ["Y", 0.4366, 0.2682, 0.3925], ["O", 0.5733, 0.1446, 0.7315], ["Y", 0.394, 0.7814, 0.4404], ["Y", 0.6453, 0.2131, 0.9001], ["O", 0.8051, 0.1334, 0.8336], ["O", 0.3797, 0.154, 0.5467], ["O", 0.8358, 0.8186, 0.3807], ["O", 0.117, 0.1076, 0.5096], ["La", 0.9564, 0.0059, 0.3668], ["O", 0.2288, 0.6211, 0.6703], ["Y", 0.2454, 0.7142, 0.9931], ["O", 0.3502, 0.757, 0.8407], ["Y", 0.5168, 0.318, 0.6806], ["La", 0.9534, 0.2726, 0.8603], ["La", 0.6397, 0.0458, 0.1969], ["O", 0.5823, 0.92, 0.8012], ["Y", 0.1743, 0.2777, 0.2779], ["O", 0.8453, 0.0959, 0.5676], ["Y", 0.4595, 0.0175, 0.6461], ["La", 0.1883, 0.5157, 0.4943], ["O", 0.5318, 0.4991, 0.6317], ["O", 0.2631, 0.3387, 0.4355], ["O", 0.1201, 0.4042, 0.912], ["O", 0.4908, 0.9212, 0.3318], ["O", 0.7815, 0.3631, 0.2917], ["O", 0.0975, 0.8865, 0.7954], ["Y", 0.2633, 0.034, 0.4308], ["O", 0.8151, 0.7532, 0.9924], ["La", 0.7477, 0.5163, 0.7191], ["O", 0.9135, 0.6544, 0.7227], ["O", 0.0143, 0.6165, 0.4609], ["O", 0.7094, 0.6869, 0.548], ["O", 0.2549, 0.8739, 0.3264], ["O", 0.7775, 0.4591, 0.5117], ["O", 0.4295, 0.7668, 0.0813], ["O", 0.0033, 0.8773, 0.2168], ["Y", 0.7303, 0.0224, 0.6996], ["Y", 0.6011, 0.53, 0.4649], ["La", 0.0103, 0.0085, 0.6535], ["La", 0.8902, 0.2382, 0.1788], ["O", 0.5382, 0.6798, 0.3746], ["O", 0.4345, 0.7342, 0.623], ["O", 0.1959, 0.6367, 0.1567], ["Y", 0.8952, 0.747, 0.5514], ["O", 0.9256, 0.6154, 0.2178], ["Y", 0.3907, 0.1865, 0.1077], ["Y", 0.8562, 0.7789, 0.1788], ["O", 0.7158, 0.1897, 0.0788], ["O", 0.5849, 0.2901, 0.505], ["O", 0.4977, 0.4356, 0.3275], ["O", 0.8508, 0.8787, 0.7048], ["O", 0.3513, 0.3714, 0.7528], ["O", 0.2863, 0.6424, 0.3805], ["Y", 0.9379, 0.7822, 0.8557], ["La", 0.211, 0.2501, 0.6379], ["O", 0.2919, 0.3672, 0.1531], ["O", 0.3361, 0.5519, 0.9429], ["O", 0.4963, 0.2935, 0.0013], ["La", 0.7659, 0.2526, 0.4715], ["O", 0.5918, 0.6504, 0.8225], ["O", 0.4775, 0.0227, 0.0706], ["O", 0.3104, 0.1386, 0.2806], ["Y", 0.6515, 0.8266, 0.3899], ["La", 0.6202, 0.3691, 0.1631], ["Y", 0.2537, 0.8097, 0.6975], ["O", 0.2601, 0.9104, 0.0211], ["Y", 0.6034, 0.7715, 0.6814], ["O", 0.5332, 0.2095, 0.2428], ["O", 0.2603, 0.1845, 0.9785], ["O", 0.6544, 0.3609, 0.7981], ["Y", 0.3687, 0.9115, 0.1844], ["O", 0.7931, 0.1093, 0.3155], ["La", 0.3863, 0.5582, 0.2091], ["O", 0.0986, 0.1447, 0.7772], ["Y", 0.4385, 0.9055, 0.9177], ["O", 0.6846, 0.8469, 0.1929], ["O", 0.0675, 0.6655, 0.9349], ["O", 0.3356, 0.9876, 0.7905], ["O", 0.918, 0.3616, 0.0378], ["Y", 0.1923, 0.033, 0.9003], ["La", 0.0682, 0.5322, 0.7689], ["Y", 0.4069, 0.5851, 0.7624], ["La", 0.6152, 0.7005, 0.0218], ["O", 0.0379, 0.405, 0.2781], ["La", 0.0468, 0.5078, 0.0838], ["O", 0.1022, 0.3962, 0.6197], ["O", 0.9009, 0.4207, 0.7708], ["O", 0.317, 0.9164, 0.5587], ["O", 0.5719, 0.5502, 0.1191], ["La", 0.1072, 0.7415, 0.316], ["O", 0.0378, 0.8677, 0.5064], ["Y", 0.9012, 0.5011, 0.3584], ["O", 0.0416, 0.1491, 0.2566]]}, "run_times": ["r²SCAN and HSE06 on the channel's crystal in our DFT code (8 atoms): 8 s on 16 vCPUs (Intel Xeon).", "melt, quench and vibrations of the glass with PET-MAD, 6 runs (95 atoms): 1,734 to 2,114 s each on 4 vCPUs (AMD EPYC).", "r²SCAN relaxation of the glass in our DFT code, 6 runs (95 atoms): 116 to 530 s each on 16 vCPUs (AMD EPYC, Intel Xeon).", "levels of the glass in our DFT code, once with HSE06 and twice with dielectric-dependent PBE0, 6 runs (95 atoms): 254 to 1,457 s each on 16 vCPUs (AMD EPYC, Intel Xeon).", "melt and quench of the insulator on the channel with PET-MAD, 10 runs (270 atoms): 1,200 to 3,669 s each on 16 vCPUs (AMD EPYC).", "r²SCAN relaxation of the stack in our DFT code, 10 runs (366 atoms): 205 to 463 s each on 16 vCPUs (AMD EPYC, Intel Xeon)."]}